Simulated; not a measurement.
{"formula": "ErRh3B", "space_group": "Pm-3m", "property": "magnetic moments under pressure", "method": {"name": "r²SCAN, from cells of slightly less and more volume with the shape and atoms relaxed, at 0 K", "program": "our DFT code", "known_error": "In our tests of r²SCAN on three strongly magnetic metals, the net moment's fall with pressure was within 12% of the measured one in two of them, but three times too small in YFe₂, and in 29 crystals whose d ln m/d ln V was 1 or more, another meta-GGA found no magnetic order in half, and typically differed by a factor of two in the rest; none of those tests used our PAW files with 4f in the core."}, "notes": ["The remaining notes are on the crystal's structure and ground state.", "Er is calculated as trivalent, with its 4f electrons held in the core, so their moment and levels are left out. Its PAW file is pslibrary's, regenerated with an added f projector that was set by agreement with VASP."], "caution": "The crystal's structure or ground state is in some doubt; see the notes after the results.", "values": {"log_moment_slope_with_log_volume": 7.01, "hydrostatic_bulk_modulus_GPa": 201}, "structure": {"cell": {"a": 4.152}, "sites": [["Er", "1a", 0, 0, 0], ["Rh", "3c", 0, 0.5, 0.5], ["B", "1b", 0.5, 0.5, 0.5]], "relaxed_in": "r²SCAN", "starting_structure": "a measured one from the Crystallography Open Database"}, "ground_state": {"method": "r²SCAN", "program": "our DFT code", "energy_above_hull_meV_per_atom": 0, "magnetic_order_without_4f_moments": "ferromagnetic", "kind_of_order_is_decided_in_this_method": false}, "notes_on_the_results": {"notes": ["With 2% less and more volume (steps of 0.02 in ln V), and the shape and atoms relaxed, in the same magnetic order, the pressure changes by +4.21 and −3.84 GPa, which is a bulk modulus of 201 GPa.", "The integral of the spin density's size, which is 0.14 μB per atom, changes by −14.13% when squeezed and by +13.89% when stretched, so d ln m/d ln V is 7.01. The net moment changes by −0.064 and +0.061 μB per formula unit.", "The remaining notes are on the crystal's structure and ground state.", "The magnetic order is undecided, since the lowest states are too close to rank with confidence. DFT often gives a metal weak moments, outside its 4f shells, that the real one lacks, so this one's may not be real."]}, "run_times": {"this_property": ["Our DFT code, r²SCAN relaxation in a fixed cell, 3 runs (5 atoms, 1,372 k-points, spin-polarised, 1 step): 7 to 8 s each on 16 vCPUs (AMD EPYC), summing to 22 s."]}}